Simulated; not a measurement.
{"formula": "Rb2GaAlS4", "space_group": "Fddd", "property": "Bader charges", "method": {"name": "r²SCAN+rVV10, with Bader's analysis of the density", "program": "our DFT code", "known_error": "In our tests on over 100 crystals, our DFT code's and VASP's mean charges of an element differed by 0.01 e in the median, and by about 0.3 e at most, in perchlorates, where our DFT code's match a calculation with all the electrons."}, "notes": ["A Bader charge is not an oxidation state: in a salt it's usually smaller, and in an alloy it also counts how the atoms share the space.", "Our own script averages the atoms' charges, and gives any maximum of the density on a bond between two like atoms of a non-metal or metalloid to those atoms.", "The remaining notes are on the crystal's structure and ground state.", "The gap in r²SCAN+rVV10 is typically 20 to 30% too narrow, by our tests."], "values": {"mean_charges_e": {"Rb": 0.85, "Ga": 1.29, "Al": 2.35, "S": -1.33}, "mean_basin_volumes_Å3": {"Rb": 29.3, "Ga": 12.3, "Al": 4.9, "S": 36.5}}, "structure": {"origin_choice": 2, "cell": {"a": 5.761, "b": 13.247, "c": 23.266}, "sites": [["Rb", "16g", 0.125, 0.125, 0.4461], ["Ga", "8a", 0.125, 0.125, 0.125], ["Al", "8b", 0.125, 0.125, 0.625], ["S", "32h", 0.1206, 0.2804, 0.9275]], "relaxed_in": "r²SCAN+rVV10", "starting_structure": "a calculated one from the Alexandria database"}, "ground_state": {"method": "r²SCAN+rVV10", "program": "our DFT code", "energy_above_hull_meV_per_atom": 47, "magnetic_order": "none"}, "run_times": {"this_property": ["Our DFT code, r²SCAN+rVV10 single point with Bader charges (16 atoms, 120 k-points): 20 s on 16 vCPUs (Intel Xeon)."]}}